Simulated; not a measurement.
{"material": "amorphous Si₄₅Al₂₃Zn₂₁Ba₁₁ oxide", "nominal_atomic_percent": {"Al": 8.97, "Ba": 4.29, "O": 61.01, "Si": 17.54, "Zn": 8.19}, "how_its_cells_were_made": "The learned potential PET-MAD-S 1.6 cooled 6 melts of about 100 atoms (starting temperature 3700 to 4400 K) at 81 to 96 K/ps, with its pressure corrected to DFT's, to 45% of their starting temperature, and then to 300 K in a few ps. VASP, in r²SCAN+rVV10 without spin, then relaxed each glass's atoms and volume at 0 K. Springs kept the hot anions from pairing. So fast a quench leaves more disorder than a real glass has, and the composition may really crystallise or unmix.", "cell": "Number 3 of 6. One cell's values scatter about the glass's.", "atoms_in_the_cell": {"Al": 8, "Ba": 4, "O": 61, "Si": 18, "Zn": 9}, "structure": {"method": "A learned potential's quench, last relaxed in r²SCAN+rVV10 by our DFT code.", "cubic_cell_side_angstrom": 11.12, "positions_angstrom": {"Al": [[3.66, 8.85, 1.05], [9.06, 1.54, 0.87], [9.4, 4.79, 5.05], [6.9, 7.3, 7.85], [6.78, 8.16, 2.26], [10.82, 9.54, 4.59], [2.85, 2.67, 6.56], [3.21, 4.49, 8.79]], "Ba": [[10.7, 10.23, 10.35], [2.38, 2.1, 1.07], [5.37, 9.49, 4.86], [8.6, 1.17, 5.55]], "O": [[10.64, 5.05, 8.09], [7.41, 1.3, 1.78], [6.09, 7.22, 6.29], [4.9, 4.27, 8.74], [6.25, 0.84, 4.73], [6.16, 8.39, 9.03], [5.17, 8.11, 1.58], [2.26, 3.37, 9.76], [8.76, 10.35, 8.18], [2.66, 8.69, 8.35], [8.8, 3.08, 8.13], [11.02, 5.4, 4.65], [8.82, 3.29, 1.2], [10.96, 8.95, 8.03], [4.07, 5.07, 2.48], [5.78, 5.11, 4.59], [8.89, 5.73, 2.15], [1.3, 0.92, 10.11], [8.87, 10.72, 0.87], [7.89, 7.77, 0.97], [0.16, 8.0, 4.04], [1.79, 3.86, 2.97], [6.99, 9.86, 2.67], [2.76, 1.58, 7.93], [10.12, 3.49, 6.06], [10.76, 1.28, 1.39], [5.41, 10.4, 7.18], [3.74, 8.06, 10.55], [3.8, 10.59, 0.96], [1.74, 5.94, 1.34], [1.16, 7.71, 10.47], [1.3, 10.33, 5.34], [3.67, 0.47, 4.49], [1.45, 0.59, 3.13], [4.52, 2.3, 6.17], [5.8, 5.64, 10.84], [9.59, 9.54, 5.84], [1.29, 7.13, 6.21], [10.2, 10.6, 3.4], [4.87, 1.79, 0.35], [8.58, 3.82, 3.87], [8.19, 5.87, 5.6], [4.77, 2.83, 3.6], [10.49, 1.95, 3.95], [7.02, 3.46, 10.05], [10.62, 7.56, 1.3], [7.16, 5.69, 8.54], [2.52, 4.26, 7.14], [9.38, 6.1, 10.64], [8.83, 1.55, 10.24], [4.48, 11.11, 9.56], [1.78, 1.99, 5.35], [6.33, 10.61, 0.18], [2.58, 6.13, 8.98], [6.82, 7.38, 3.81], [6.58, 4.2, 2.21], [2.24, 6.32, 3.91], [6.83, 1.37, 8.42], [8.62, 7.74, 7.71], [0.29, 2.46, 8.15], [2.05, 8.52, 1.65]], "Si": [[9.48, 9.13, 7.41], [1.63, 2.03, 9.04], [2.52, 7.63, 9.58], [1.08, 7.41, 0.99], [4.9, 1.64, 4.73], [6.76, 6.36, 5.06], [5.29, 4.34, 3.26], [8.3, 4.24, 2.35], [10.29, 3.52, 7.67], [2.04, 0.53, 4.64], [7.87, 2.29, 9.22], [6.19, 4.82, 9.55], [0.87, 6.73, 4.68], [9.19, 6.78, 0.92], [2.45, 5.29, 2.67], [10.93, 0.82, 2.91], [7.39, 10.82, 1.43], [4.86, 0.22, 11.1]], "Zn": [[6.44, 2.74, 0.8], [0.55, 3.38, 4.33], [4.87, 1.1, 7.91], [9.2, 6.14, 8.83], [1.39, 8.98, 6.94], [5.84, 7.52, 10.81], [1.22, 5.72, 7.46], [4.46, 9.41, 8.57], [6.9, 10.44, 8.49]]}}, "density": {"method": "The volume that VASP's r²SCAN+rVV10 gave after the learned potential's quench.", "known_error": "It was 4% from the measured density (root mean square) in 45 oxide glasses and dense films.", "g_per_cm3": 3.42}, "thermal_conductivity": {"method": "Calculated by the harmonic theory of Allen and Feldman, in r²SCAN+rVV10 without spin, by our plane-wave PAW DFT code. That relaxed the cell's atoms again at its volume, to 0.003 eV/Å, and found its force constants by perturbation theory, at 500 eV and Γ. They were interpolated to 4×4×4 wavevectors, with the long-ranged forces of the Born charges. A mode's diffusivity sums its couplings to the others by the heat flux, and we gave that sum's delta function a Gaussian's standard deviation of 1.3 meV, which is four spacings of the lower half of the modes. The modes have Bose–Einstein statistics, and the structure is frozen at every temperature. Anharmonicity, the long free paths of sound waves, any electrons' heat and a film's interfaces are left out.", "known_error": "It usually reads low, and it failed its check on films. For about 55 bulk oxide glasses at room temperature, it gave a median 0.8 of the measured value, and 0.65 to 1.1 for eight in ten. About a quarter of those were measured as diffusivities, which we multiplied by our own heat capacities. For 19 oxide and nitride films the median was 0.8 too, but that range was 0.5 to 1.6, and it predicted the changes between one laboratory's films no better than assuming none. In–Zn and In–Ga–Zn oxides read 0.45 to 0.75, and no oxide of Hf or Zr could be checked. Other temperatures are nearly unchecked, and the cold values can be much lower still, as Si₃N₄'s was at 100 K.", "at_300_k_w_per_m_k": 0.695, "along_x_y_and_z_at_300_k_w_per_m_k": [0.816, 0.665, 0.605], "by_temperature_w_per_m_k": {"100 K": 0.369, "150 K": 0.495, "200 K": 0.583, "250 K": 0.647, "300 K": 0.695, "400 K": 0.761, "500 K": 0.802, "600 K": 0.829}}, "dielectric_response": {"method": "Perturbation theory in r²SCAN+rVV10 by our DFT code, on a shifted 2×2×2 mesh, with the ions' part from the harmonic modes at Γ. One soft mode can dominate that part in a cell.", "known_error": "These weren't themselves checked against measurements. In 356 oxide cells both constants were a median 2% above those of a method in VASP, whose static constant erred by about 25% against measured oxides. That one was 1.6 to 1.8 times too high for five of nine films with much La or Zr, and only 0.4 to 0.6 of the four highest measured constants, those of Nb₂O₅, SrTa₂O₆, LaLuO₃ and a bismuth borate.", "electronic_dielectric_constant": 2.64, "static_dielectric_constant": 7.71, "mean_born_charges_e": {"Al": 2.63, "Ba": 2.66, "O": -1.75, "Si": 3.13, "Zn": 2.06}}, "run_times": ["r²SCAN+rVV10 relaxation, perturbation theory with a field and Allen–Feldman sums in our DFT code (100 atoms): 495 s on 16 vCPUs (AMD EPYC)."]}